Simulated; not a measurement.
{"series": "On α-AlF₃(01-12) with one added AlF₃ unit, BCl₃ hands one Cl after another to one Al atom", "what_changes": "the number that the atom has already", "about": "These values are gathered from the members' own records, and the series may have further members that aren't given here. A pair of members is compared in the methods that have both. The methods disagree on it if two put it in opposite orders, each by more than any stated margin, and it's otherwise too close to tell if one is within that margin. Signs are counted likewise. A percentage is null where the mean size is within the margin. Agreement between methods doesn't show that they're right.", "quantities": [{"quantity": "the barrier from the lowest earlier minimum on the surface to the saddle, in eV", "methods_and_checks": ["A model of a step in thermal atomic layer etching. Materials and reagents are varied systematically, so this pair needn't be a known or workable etch. A star marks what is bound to the surface. Each gas is the one written molecule, though some would condense or form dimers, as those of Al and Ga do strongly. Plane-wave PAW DFT on slabs in the DFT code, with no zero-point terms. A learned potential proposed the structures, r²SCAN+rVV10 converged them, and any other method is a single point on those. This sort missed our check against the temperatures at which chlorosilanes begin to exchange Cl for F on fluoride powders, which tests only an order. Over 14 cases, the path's highest point over the free reagent in r²SCAN+rVV10 put 16 of 22 like pairs (73%) in the measured order, where the mark was 75% and chance gives 50%. No other reagent or sort of surface was tested. Si(CH₃)₄, which doesn't react, lay above SiCl₄ on 5 of the 5 fluorides that have both values, where the mark was 5 of 6. No single step's measured barrier was found. RPBE has no dispersion term, so can put a state that dispersion binds, as it does a large adsorbed molecule, far too high. The methods' agreement is therefore also counted without it. A search with twice the effort and another seed led DFT to a highest saddle or a product over 0.1 eV lower in 8 of 28 repeated cases (by up to 1.19 eV), and to another sort of outcome in 3. On bare oxides alone, it found a lower one in 4 of 7. "], "members": [{"member": "0", "note": "F* + BCl₃ → Cl* + BFCl₂. B goes to a terminal F of the same Al atom. The barrier counts from a state in which one of the gas's ligands is also bonded to another metal atom than the reacting one, and so includes its release from there. No path was converged up to one of its minima, so a higher saddle may lie there. Its own record lists a doubt. It counts from the gas bound at another site.", "r²SCAN+rVV10": 1.22, "HSE06-D3(BJ)": 1.17, "rev-vdW-DF2": 1.07, "RPBE": 0.58, "ωB97M-V": 1.19}, {"member": "1", "note": "F* + BCl₃ → Cl* + BFCl₂. B goes to a bridging F of the same Al atom. No path was converged up to one of its minima, so a higher saddle may lie there. Its own record lists a doubt. It counts from the gas bound at another site. Its saddle is very loose, or another motion's.", "r²SCAN+rVV10": 1.38, "HSE06-D3(BJ)": 1.45, "rev-vdW-DF2": 1.26, "RPBE": 1.22, "ωB97M-V": 1.33}, {"member": "2", "note": "F* + BCl₃ → Cl* + BFCl₂. B goes to a bridging F of the same Al atom. No path was converged up to one of its minima, so a higher saddle may lie there. Other bonds have also changed by the path's end. Another bond has changed by its saddle, so its barrier may be partly another reaction's. The forms with several ligands are from one search alone. Its starting surface lies 0.1 eV above its lowest form. Its starting surface may be metastable. Its own record lists a doubt. It counts from the gas bound at another site.", "r²SCAN+rVV10": 1.58, "HSE06-D3(BJ)": 1.46, "rev-vdW-DF2": 1.37, "RPBE": 1.11, "ωB97M-V": 1.55}], "agreement": {"margin": 0.03, "all methods but RPBE": {"on_each_member's_sign": {"agree": 3, "disagree": 0}, "on_each_pair's_order": {"agree": 2, "disagree": 0, "too_close_to_tell": 1}}, "all methods": {"on_each_member's_sign": {"agree": 3, "disagree": 0}, "on_each_pair's_order": {"agree": 2, "disagree": 1}}, "HSE06-D3(BJ) against r²SCAN+rVV10": {"on_each_member's_sign": {"agree": 3, "disagree": 0}, "on_each_pair's_order": {"agree": 2, "disagree": 0, "too_close_to_tell": 1}, "mean_difference": -0.0333, "mean_absolute_difference_as_percent_of_the_mean_size": 5.7, "mean_absolute_difference_in_changes_between_members_as_percent_of_their_mean_size": 52.8}, "rev-vdW-DF2 against r²SCAN+rVV10": {"on_each_member's_sign": {"agree": 3, "disagree": 0}, "on_each_pair's_order": {"agree": 3, "disagree": 0}, "mean_difference": -0.16, "mean_absolute_difference_as_percent_of_the_mean_size": 11.5, "mean_absolute_difference_in_changes_between_members_as_percent_of_their_mean_size": 25.0}, "ωB97M-V against r²SCAN+rVV10": {"on_each_member's_sign": {"agree": 3, "disagree": 0}, "on_each_pair's_order": {"agree": 3, "disagree": 0}, "mean_difference": -0.0367, "mean_absolute_difference_as_percent_of_the_mean_size": 2.6, "mean_absolute_difference_in_changes_between_members_as_percent_of_their_mean_size": 5.6}, "RPBE against r²SCAN+rVV10": {"on_each_member's_sign": {"agree": 3, "disagree": 0}, "on_each_pair's_order": {"agree": 2, "disagree": 1}, "mean_difference": -0.423, "mean_absolute_difference_as_percent_of_the_mean_size": 30.4, "mean_absolute_difference_in_changes_between_members_as_percent_of_their_mean_size": 133.3}}}, {"quantity": "the largest rise on the whole way from the reactants to the products, any desorption included, in eV", "methods_and_checks": ["A model of a step in thermal atomic layer etching. Materials and reagents are varied systematically, so this pair needn't be a known or workable etch. A star marks what is bound to the surface. Each gas is the one written molecule, though some would condense or form dimers, as those of Al and Ga do strongly. Plane-wave PAW DFT on slabs in the DFT code, with no zero-point terms. A learned potential proposed the structures, r²SCAN+rVV10 converged them, and any other method is a single point on those. This sort missed our check against the temperatures at which chlorosilanes begin to exchange Cl for F on fluoride powders, which tests only an order. Over 14 cases, the path's highest point over the free reagent in r²SCAN+rVV10 put 16 of 22 like pairs (73%) in the measured order, where the mark was 75% and chance gives 50%. No other reagent or sort of surface was tested. Si(CH₃)₄, which doesn't react, lay above SiCl₄ on 5 of the 5 fluorides that have both values, where the mark was 5 of 6. No single step's measured barrier was found. RPBE has no dispersion term, so can put a state that dispersion binds, as it does a large adsorbed molecule, far too high. The methods' agreement is therefore also counted without it. A search with twice the effort and another seed led DFT to a highest saddle or a product over 0.1 eV lower in 8 of 28 repeated cases (by up to 1.19 eV), and to another sort of outcome in 3. On bare oxides alone, it found a lower one in 4 of 7. "], "members": [{"member": "0", "note": "F* + BCl₃ → Cl* + BFCl₂. B goes to a terminal F of the same Al atom. The barrier counts from a state in which one of the gas's ligands is also bonded to another metal atom than the reacting one, and so includes its release from there. No path was converged up to one of its minima, so a higher saddle may lie there. Its own record lists a doubt. It counts from the gas bound at another site.", "r²SCAN+rVV10": 1.22, "HSE06-D3(BJ)": 1.17, "rev-vdW-DF2": 1.07, "RPBE": 0.75, "ωB97M-V": 1.19}, {"member": "1", "note": "F* + BCl₃ → Cl* + BFCl₂. B goes to a bridging F of the same Al atom. No path was converged up to one of its minima, so a higher saddle may lie there. Its own record lists a doubt. It counts from the gas bound at another site. Its saddle is very loose, or another motion's.", "r²SCAN+rVV10": 1.38, "HSE06-D3(BJ)": 1.45, "rev-vdW-DF2": 1.26, "RPBE": 1.38, "ωB97M-V": 1.33}, {"member": "2", "note": "F* + BCl₃ → Cl* + BFCl₂. B goes to a bridging F of the same Al atom. No path was converged up to one of its minima, so a higher saddle may lie there. Other bonds have also changed by the path's end. Another bond has changed by its saddle, so its barrier may be partly another reaction's. No deeper bound state was searched for in this case. The forms with several ligands are from one search alone. Its starting surface lies 0.1 eV above its lowest form. Its starting surface may be metastable. Its own record lists a doubt. It counts from the gas bound at another site.", "r²SCAN+rVV10": 1.58, "HSE06-D3(BJ)": 1.46, "rev-vdW-DF2": 1.37, "RPBE": 1.28, "ωB97M-V": 1.55}], "agreement": {"margin": 0.03, "all methods but RPBE": {"on_each_member's_sign": {"agree": 3, "disagree": 0}, "on_each_pair's_order": {"agree": 2, "disagree": 0, "too_close_to_tell": 1}}, "all methods": {"on_each_member's_sign": {"agree": 3, "disagree": 0}, "on_each_pair's_order": {"agree": 2, "disagree": 1}}, "HSE06-D3(BJ) against r²SCAN+rVV10": {"on_each_member's_sign": {"agree": 3, "disagree": 0}, "on_each_pair's_order": {"agree": 2, "disagree": 0, "too_close_to_tell": 1}, "mean_difference": -0.0333, "mean_absolute_difference_as_percent_of_the_mean_size": 5.7, "mean_absolute_difference_in_changes_between_members_as_percent_of_their_mean_size": 52.8}, "rev-vdW-DF2 against r²SCAN+rVV10": {"on_each_member's_sign": {"agree": 3, "disagree": 0}, "on_each_pair's_order": {"agree": 3, "disagree": 0}, "mean_difference": -0.16, "mean_absolute_difference_as_percent_of_the_mean_size": 11.5, "mean_absolute_difference_in_changes_between_members_as_percent_of_their_mean_size": 25.0}, "ωB97M-V against r²SCAN+rVV10": {"on_each_member's_sign": {"agree": 3, "disagree": 0}, "on_each_pair's_order": {"agree": 3, "disagree": 0}, "mean_difference": -0.0367, "mean_absolute_difference_as_percent_of_the_mean_size": 2.6, "mean_absolute_difference_in_changes_between_members_as_percent_of_their_mean_size": 5.6}, "RPBE against r²SCAN+rVV10": {"on_each_member's_sign": {"agree": 3, "disagree": 0}, "on_each_pair's_order": {"agree": 2, "disagree": 1}, "mean_difference": -0.257, "mean_absolute_difference_as_percent_of_the_mean_size": 18.4, "mean_absolute_difference_in_changes_between_members_as_percent_of_their_mean_size": 130.6}}}, {"quantity": "the saddle's energy from the gas, in eV", "methods_and_checks": ["A model of a step in thermal atomic layer etching. Materials and reagents are varied systematically, so this pair needn't be a known or workable etch. A star marks what is bound to the surface. Each gas is the one written molecule, though some would condense or form dimers, as those of Al and Ga do strongly. Plane-wave PAW DFT on slabs in the DFT code, with no zero-point terms. A learned potential proposed the structures, r²SCAN+rVV10 converged them, and any other method is a single point on those. This sort missed our check against the temperatures at which chlorosilanes begin to exchange Cl for F on fluoride powders, which tests only an order. Over 14 cases, the path's highest point over the free reagent in r²SCAN+rVV10 put 16 of 22 like pairs (73%) in the measured order, where the mark was 75% and chance gives 50%. No other reagent or sort of surface was tested. Si(CH₃)₄, which doesn't react, lay above SiCl₄ on 5 of the 5 fluorides that have both values, where the mark was 5 of 6. No single step's measured barrier was found. RPBE has no dispersion term, so can put a state that dispersion binds, as it does a large adsorbed molecule, far too high. The methods' agreement is therefore also counted without it. A search with twice the effort and another seed led DFT to a highest saddle or a product over 0.1 eV lower in 8 of 28 repeated cases (by up to 1.19 eV), and to another sort of outcome in 3. On bare oxides alone, it found a lower one in 4 of 7. "], "members": [{"member": "0", "note": "F* + BCl₃ → Cl* + BFCl₂. B goes to a terminal F of the same Al atom. The barrier counts from a state in which one of the gas's ligands is also bonded to another metal atom than the reacting one, and so includes its release from there. No path was converged up to one of its minima, so a higher saddle may lie there. Its own record lists a doubt.", "r²SCAN+rVV10": 0.16, "HSE06-D3(BJ)": 0.2, "rev-vdW-DF2": 0.28, "RPBE": 0.75, "ωB97M-V": 0.14}, {"member": "1", "note": "F* + BCl₃ → Cl* + BFCl₂. B goes to a bridging F of the same Al atom. No path was converged up to one of its minima, so a higher saddle may lie there. Its own record lists a doubt. Its saddle is very loose, or another motion's.", "r²SCAN+rVV10": 0.28, "HSE06-D3(BJ)": 0.42, "rev-vdW-DF2": 0.42, "RPBE": 1.38, "ωB97M-V": 0.22}, {"member": "2", "note": "F* + BCl₃ → Cl* + BFCl₂. B goes to a bridging F of the same Al atom. No path was converged up to one of its minima, so a higher saddle may lie there. Other bonds have also changed by the path's end. Another bond has changed by its saddle, so its barrier may be partly another reaction's. The forms with several ligands are from one search alone. Its starting surface lies 0.1 eV above its lowest form. Its starting surface may be metastable. Its own record lists a doubt.", "r²SCAN+rVV10": 0.47, "HSE06-D3(BJ)": 0.43, "rev-vdW-DF2": 0.54, "RPBE": 1.28, "ωB97M-V": 0.44}], "agreement": {"margin": 0.03, "all methods but RPBE": {"on_each_member's_sign": {"agree": 3, "disagree": 0}, "on_each_pair's_order": {"agree": 2, "disagree": 0, "too_close_to_tell": 1}}, "all methods": {"on_each_member's_sign": {"agree": 3, "disagree": 0}, "on_each_pair's_order": {"agree": 2, "disagree": 1}}, "HSE06-D3(BJ) against r²SCAN+rVV10": {"on_each_member's_sign": {"agree": 3, "disagree": 0}, "on_each_pair's_order": {"agree": 2, "disagree": 0, "too_close_to_tell": 1}, "mean_difference": 0.0467, "mean_absolute_difference_as_percent_of_the_mean_size": 24.2, "mean_absolute_difference_in_changes_between_members_as_percent_of_their_mean_size": 58.1}, "rev-vdW-DF2 against r²SCAN+rVV10": {"on_each_member's_sign": {"agree": 3, "disagree": 0}, "on_each_pair's_order": {"agree": 3, "disagree": 0}, "mean_difference": 0.11, "mean_absolute_difference_as_percent_of_the_mean_size": 36.3, "mean_absolute_difference_in_changes_between_members_as_percent_of_their_mean_size": 22.6}, "ωB97M-V against r²SCAN+rVV10": {"on_each_member's_sign": {"agree": 3, "disagree": 0}, "on_each_pair's_order": {"agree": 3, "disagree": 0}, "mean_difference": -0.0367, "mean_absolute_difference_as_percent_of_the_mean_size": 12.1, "mean_absolute_difference_in_changes_between_members_as_percent_of_their_mean_size": 12.9}, "RPBE against r²SCAN+rVV10": {"on_each_member's_sign": {"agree": 3, "disagree": 0}, "on_each_pair's_order": {"agree": 2, "disagree": 1}, "mean_difference": 0.833, "mean_absolute_difference_as_percent_of_the_mean_size": 274.7, "mean_absolute_difference_in_changes_between_members_as_percent_of_their_mean_size": 164.5}}}, {"quantity": "the adsorption energy, in eV", "methods_and_checks": ["A model of a step in thermal atomic layer etching. Materials and reagents are varied systematically, so this pair needn't be a known or workable etch. A star marks what is bound to the surface. Each gas is the one written molecule, though some would condense or form dimers, as those of Al and Ga do strongly. Plane-wave PAW DFT on slabs in the DFT code, with no zero-point terms. A learned potential proposed the structures, r²SCAN+rVV10 converged them, and any other method is a single point on those. This sort missed our check against the temperatures at which chlorosilanes begin to exchange Cl for F on fluoride powders, which tests only an order. Over 14 cases, the path's highest point over the free reagent in r²SCAN+rVV10 put 16 of 22 like pairs (73%) in the measured order, where the mark was 75% and chance gives 50%. No other reagent or sort of surface was tested. Si(CH₃)₄, which doesn't react, lay above SiCl₄ on 5 of the 5 fluorides that have both values, where the mark was 5 of 6. No single step's measured barrier was found. RPBE has no dispersion term, so can put a state that dispersion binds, as it does a large adsorbed molecule, far too high. The methods' agreement is therefore also counted without it. A search with twice the effort and another seed led DFT to a highest saddle or a product over 0.1 eV lower in 8 of 28 repeated cases (by up to 1.19 eV), and to another sort of outcome in 3. On bare oxides alone, it found a lower one in 4 of 7. "], "members": [{"member": "0", "note": "F* + BCl₃ → Cl* + BFCl₂. The gas is bound as an adduct, by its B to the surface's F. Its own record lists a doubt.", "r²SCAN+rVV10": -1.06, "HSE06-D3(BJ)": -0.97, "rev-vdW-DF2": -0.79, "RPBE": 0.17, "ωB97M-V": -1.05}, {"member": "1", "note": "F* + BCl₃ → Cl* + BFCl₂. The gas is bound as an adduct, by its B to the surface's F. Its own record lists a doubt.", "r²SCAN+rVV10": -1.11, "HSE06-D3(BJ)": -1.03, "rev-vdW-DF2": -0.84, "RPBE": 0.15, "ωB97M-V": -1.11}, {"member": "2", "note": "F* + BCl₃ → Cl* + BFCl₂. The gas is bound as an adduct, by its B to the surface's F. The forms with several ligands are from one search alone. Its starting surface lies 0.1 eV above its lowest form. Its starting surface may be metastable. Its own record lists a doubt.", "r²SCAN+rVV10": -1.12, "HSE06-D3(BJ)": -1.03, "rev-vdW-DF2": -0.83, "RPBE": 0.17, "ωB97M-V": -1.11}], "agreement": {"margin": 0.03, "all methods but RPBE": {"on_each_member's_sign": {"agree": 3, "disagree": 0}, "on_each_pair's_order": {"agree": 2, "disagree": 0, "too_close_to_tell": 1}}, "all methods": {"on_each_member's_sign": {"agree": 0, "disagree": 3}, "on_each_pair's_order": {"agree": 0, "disagree": 0, "too_close_to_tell": 3}}, "HSE06-D3(BJ) against r²SCAN+rVV10": {"on_each_member's_sign": {"agree": 3, "disagree": 0}, "on_each_pair's_order": {"agree": 2, "disagree": 0, "too_close_to_tell": 1}, "mean_difference": 0.0867, "mean_absolute_difference_as_percent_of_the_mean_size": 7.9, "mean_absolute_difference_in_changes_between_members_as_percent_of_their_mean_size": 16.7}, "rev-vdW-DF2 against r²SCAN+rVV10": {"on_each_member's_sign": {"agree": 3, "disagree": 0}, "on_each_pair's_order": {"agree": 2, "disagree": 0, "too_close_to_tell": 1}, "mean_difference": 0.277, "mean_absolute_difference_as_percent_of_the_mean_size": 25.2, "mean_absolute_difference_in_changes_between_members_as_percent_of_their_mean_size": 33.3}, "ωB97M-V against r²SCAN+rVV10": {"on_each_member's_sign": {"agree": 3, "disagree": 0}, "on_each_pair's_order": {"agree": 2, "disagree": 0, "too_close_to_tell": 1}, "mean_difference": 0.00667, "mean_absolute_difference_as_percent_of_the_mean_size": 0.6, "mean_absolute_difference_in_changes_between_members_as_percent_of_their_mean_size": 16.7}, "RPBE against r²SCAN+rVV10": {"on_each_member's_sign": {"agree": 0, "disagree": 3}, "on_each_pair's_order": {"agree": 0, "disagree": 0, "too_close_to_tell": 3}, "mean_difference": 1.26, "mean_absolute_difference_as_percent_of_the_mean_size": 114.9, "mean_absolute_difference_in_changes_between_members_as_percent_of_their_mean_size": 100.0}}}, {"quantity": "the reaction energy, in eV", "methods_and_checks": ["A model of a step in thermal atomic layer etching. Materials and reagents are varied systematically, so this pair needn't be a known or workable etch. A star marks what is bound to the surface. Each gas is the one written molecule, though some would condense or form dimers, as those of Al and Ga do strongly. Plane-wave PAW DFT on slabs in the DFT code, with no zero-point terms. A learned potential proposed the structures, r²SCAN+rVV10 converged them, and any other method is a single point on those. This sort missed our check against the temperatures at which chlorosilanes begin to exchange Cl for F on fluoride powders, which tests only an order. Over 14 cases, the path's highest point over the free reagent in r²SCAN+rVV10 put 16 of 22 like pairs (73%) in the measured order, where the mark was 75% and chance gives 50%. No other reagent or sort of surface was tested. Si(CH₃)₄, which doesn't react, lay above SiCl₄ on 5 of the 5 fluorides that have both values, where the mark was 5 of 6. No single step's measured barrier was found. RPBE has no dispersion term, so can put a state that dispersion binds, as it does a large adsorbed molecule, far too high. The methods' agreement is therefore also counted without it. A search with twice the effort and another seed led DFT to a highest saddle or a product over 0.1 eV lower in 8 of 28 repeated cases (by up to 1.19 eV), and to another sort of outcome in 3. On bare oxides alone, it found a lower one in 4 of 7. "], "members": [{"member": "0", "note": "F* + BCl₃ → Cl* + BFCl₂. Its own record lists a doubt.", "r²SCAN+rVV10": -0.29, "HSE06-D3(BJ)": -0.32, "rev-vdW-DF2": -0.24, "RPBE": -0.24, "ωB97M-V": -0.33}, {"member": "1", "note": "F* + BCl₃ → Cl* + BFCl₂. The surface after is in the lowest form that was found with the ligand on that atom, and not the path's own. In that form the metal atom has moved by 3.6 Å, and the value includes that. Its own record lists a doubt.", "r²SCAN+rVV10": -0.14, "rev-vdW-DF2": -0.15, "RPBE": -0.01, "HSE06-D3(BJ)": -0.17, "ωB97M-V": -0.2}, {"member": "2", "note": "F* + BCl₃ → Cl* + BFCl₂. Its starting surface may be metastable. The surfaces before and after are each in the lowest form that was found with the ligand on that atom, and not the path's own. In that form the metal atom has moved by 4.8 Å, and the value includes that. Its own record lists a doubt.", "r²SCAN+rVV10": -0.08, "rev-vdW-DF2": -0.07, "RPBE": 0.01, "HSE06-D3(BJ)": -0.17, "ωB97M-V": -0.13}], "agreement": {"margin": 0.03, "all methods but RPBE": {"on_each_member's_sign": {"agree": 3, "disagree": 0}, "on_each_pair's_order": {"agree": 2, "disagree": 0, "too_close_to_tell": 1}}, "all methods": {"on_each_member's_sign": {"agree": 1, "disagree": 0, "too_close_to_tell": 2}, "on_each_pair's_order": {"agree": 2, "disagree": 0, "too_close_to_tell": 1}}, "HSE06-D3(BJ) against r²SCAN+rVV10": {"on_each_member's_sign": {"agree": 3, "disagree": 0}, "on_each_pair's_order": {"agree": 2, "disagree": 0, "too_close_to_tell": 1}, "mean_difference": -0.05, "mean_absolute_difference_as_percent_of_the_mean_size": 29.4, "mean_absolute_difference_in_changes_between_members_as_percent_of_their_mean_size": 28.6}, "rev-vdW-DF2 against r²SCAN+rVV10": {"on_each_member's_sign": {"agree": 3, "disagree": 0}, "on_each_pair's_order": {"agree": 3, "disagree": 0}, "mean_difference": 0.0167, "mean_absolute_difference_as_percent_of_the_mean_size": 13.7, "mean_absolute_difference_in_changes_between_members_as_percent_of_their_mean_size": 28.6}, "ωB97M-V against r²SCAN+rVV10": {"on_each_member's_sign": {"agree": 3, "disagree": 0}, "on_each_pair's_order": {"agree": 3, "disagree": 0}, "mean_difference": -0.05, "mean_absolute_difference_as_percent_of_the_mean_size": 29.4, "mean_absolute_difference_in_changes_between_members_as_percent_of_their_mean_size": 9.5}, "RPBE against r²SCAN+rVV10": {"on_each_member's_sign": {"agree": 1, "disagree": 0, "too_close_to_tell": 2}, "on_each_pair's_order": {"agree": 2, "disagree": 0, "too_close_to_tell": 1}, "mean_difference": 0.09, "mean_absolute_difference_as_percent_of_the_mean_size": 52.9, "mean_absolute_difference_in_changes_between_members_as_percent_of_their_mean_size": 38.1}}}]}